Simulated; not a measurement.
{"formula": "CaCuSbSe3", "space_group": "P2_1/m", "property": "band gap under pressure", "method": {"name": "r²SCAN, from cells of slightly less and more volume with the shape and atoms relaxed, at 0 K", "program": "dft", "known_error": "In our tests of r²SCAN on nine mostly stiff crystals without moments, the gap's dE/d ln V was on average 1.0 eV from the measured one and its dE/dP 7 meV per GPa, though a soft crystal's error per GPa can be many times that."}, "notes": ["The slopes leave out spin–orbit coupling, which can change them.", "The remaining notes are on the crystal's structure and ground state.", "r²SCAN puts Cu's and Ag's filled d levels too high, so such a compound's gap is typically 0.6 to 1.1 eV too narrow, and can close.", "With spin–orbit coupling a gap in r²SCAN is usually too narrow, so it needn't be nearer the real one than the gap without."], "caution": "Some of these results are doubtful; see the notes after them.", "structure": {"cell": {"a": 8.451, "b": 4.002, "c": 8.804, "beta": 101.53}, "sites": [["Ca", "2e", 0.1745, 0.25, 0.2443], ["Cu", "2e", 0.073, 0.25, 0.5743], ["Sb", "2e", 0.6667, 0.25, 0.1598], ["Se", "2e", 0.1022, 0.25, 0.8702], ["Se", "2e", 0.5811, 0.25, 0.8341], ["Se", "2e", 0.7755, 0.25, 0.495]], "relaxed_in": "r²SCAN", "starting_structure": "a calculated one from the Alexandria database"}, "values": {"gap_slope_with_pressure_meV_per_GPa": null, "gap_slope_with_log_volume_eV": null, "least_direct_gap_slope_with_log_volume_eV": -4.78, "hydrostatic_bulk_modulus_GPa": 44.0}, "ground_state": {"method": "r²SCAN", "program": "dft", "energy_above_hull_meV_per_atom": 84, "band_gap_eV": 0.85, "band_gap_with_spin_orbit_eV": 0.74, "magnetic_order": "none"}, "notes_on_the_results": {"notes": ["With 2% less and more volume (steps of 0.02 in ln V), and the shape and atoms relaxed, the pressure changes by +0.95 and −0.81 GPa, which is a bulk modulus of 44.0 GPa. Each 1% of volume changes a by 0.49%, b by 0.23% and c by 0.23%, and the angles too.", "The r²SCAN gap changes by +89 meV when squeezed and by −98 meV when stretched. Those make no single slope. The squeezed side alone gives a dE/d ln V of −4.43 eV and the stretched side −4.91, and neither counts as a result.", "The least direct gap changes by +91 meV when squeezed and by −100 meV when stretched, so its dE/d ln V is −4.78 eV and its dE/dP is 108.6 meV per GPa."]}, "run_times": {"this_property": ["r²SCAN relaxation in a fixed cell, 9 runs (12 atoms, 150 k-points): from 14 s to 50 s (both of those: 5 steps) on 16 vCPUs, summing to 3.9 min.", "r²SCAN single point with band energies, 3 runs (12 atoms, bands at 49 k-points): from 8 s (80 k-points) to 25 s (72 k-points) on 16 vCPUs, summing to 51 s.", "Together these used 77 vCPU-minutes."]}}